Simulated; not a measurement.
{"formula": "Ag4CdGe2S7", "space_group": "Cc", "property": "Seebeck coefficient against doping and temperature", "of": {"carriers": "holes"}, "method": {"name": "Boltzmann equation at a constant relaxation time, on HSE06's bands with spin–orbit coupling, as our own script fitted them to its levels and r²SCAN's", "program": "The DFT code and BoltzTraP2 26.3.1", "known_error": "In our only tests with gaps over 1 eV in r²SCAN, on three oxides and TiCoSb, whose gaps reach 2.2 eV, it fell short of all 14 measured coefficients, typically by a third. Our checks add no k-points between the lines that a note describes, so a value can occasionally be off by several times what they show, above all where many bands cross near an edge, as in a supercell."}, "notes": ["Each mass is that of one parabolic band with as many holes and the same conductivity or Seebeck coefficient.", "The values without an axis are for grains of all orientations side by side. In so low a symmetry the axes are the conductivity's principal ones, which are found anew at each doping and temperature.", "While one sign of carrier conducts, the coefficient depends on how the relaxation time changes with energy, and not on its length. The second set of values has scattering in proportion to the density of states, which in doped crystals missed measurements by more, nearly always falling short, and sometimes had the wrong sign.", "The highest power factor is sought among the dopings of 10¹⁷ to 10²¹ per cm³ that give the coefficient the carriers' own sign, and leave the Fermi level within 0.5 eV of the gap.", "Doping only moves the Fermi level in the static crystal's bands, which is crude at 10²¹ per cm³. Phonon drag and polarons are left out, and whether the crystal can be so doped or so heated isn't calculated.", "The remaining notes are on the crystal's structure and ground state.", "r²SCAN puts Cu's and Ag's filled d levels too high, so such a compound's gap is typically 0.6 to 1.1 eV too narrow, and can close."], "values": {"net_doping_per_cm3": [1e+18, 1e+19, 1e+20, 1e+21], "seebeck_coefficient_microvolt_per_K": {"300 K": [598, 400, 209, 63], "600 K": [686, 488, 291, 109], "900 K": [732, 534, 336, 145]}, "seebeck_coefficient_with_scattering_by_density_of_states_microvolt_per_K": {"300 K": [548, 350, 156, -2], "600 K": [627, 429, 232, 49], "900 K": [678, 480, 283, 92]}, "seebeck_coefficient_by_axis_microvolt_per_K": {"best conducting": {"300 K": [604, 406, 216, 73], "600 K": [692, 493, 297, 110], "900 K": [732, 534, 336, 140]}, "second": {"300 K": [585, 386, 193, 43], "600 K": [670, 472, 276, 99], "900 K": [723, 525, 328, 141]}, "third": {"300 K": [644, 446, 256, 73], "600 K": [721, 522, 325, 135], "900 K": [765, 567, 369, 177]}}, "conductivity_over_relaxation_time_1e18_per_ohm_m_s": {"300 K": [0.017, 0.17, 1.6, 9.7], "600 K": [0.01, 0.1, 0.99, 7.1], "900 K": [0.0069, 0.069, 0.67, 5.3]}, "conductivity_over_relaxation_time_by_axis_1e18_per_ohm_m_s": {"best conducting": {"300 K": [0.023, 0.23, 2.2, 15], "600 K": [0.015, 0.15, 1.5, 11], "900 K": [0.01, 0.1, 1.0, 8.1]}, "second": {"300 K": [0.023, 0.23, 2.1, 10], "600 K": [0.013, 0.12, 1.2, 7.6], "900 K": [0.0079, 0.079, 0.76, 5.7]}, "third": {"300 K": [0.0036, 0.036, 0.37, 3.4], "600 K": [0.0031, 0.031, 0.3, 2.6], "900 K": [0.0024, 0.024, 0.24, 2.1]}}, "undoped_seebeck_coefficient_microvolt_per_K": {"900 K": -925}, "undoped_seebeck_coefficient_with_scattering_by_density_of_states_microvolt_per_K": {"900 K": -997}, "undoped_seebeck_coefficient_by_axis_microvolt_per_K": {"best conducting": {"900 K": -962}, "second": {"900 K": -915}, "third": {"900 K": -888}}, "undoped_conductivity_over_relaxation_time_1e18_per_ohm_m_s": {"900 K": 8.6e-05}, "undoped_conductivity_over_relaxation_time_by_axis_1e18_per_ohm_m_s": {"best conducting": {"900 K": 9.9e-05}, "second": {"900 K": 8.1e-05}, "third": {"900 K": 7.8e-05}}, "undoped_carriers_of_each_sign_per_cm3": {"900 K": 700000000000000.0}, "fermi_level_below_the_valence_band_top_eV": {"300 K": [-0.12, -0.06, 0.01, 0.11], "600 K": [-0.31, -0.19, -0.06, 0.08], "900 K": [-0.52, -0.34, -0.16, 0.04]}, "conductivity_mass_in_electron_masses": {"300 K": [1.7, 1.7, 1.8, 2.9], "600 K": [2.7, 2.7, 2.8, 4.0], "900 K": [4.1, 4.1, 4.2, 5.3]}, "seebeck_mass_in_electron_masses": {"300 K": [2.2, 2.2, 2.2, 2.1], "600 K": [2.2, 2.2, 2.2, 2.0], "900 K": [2.1, 2.1, 2.1, 1.9]}, "highest_power_factor_over_relaxation_time_1e10_W_per_m_K2_s": {"300 K": 7.3, "600 K": 11, "900 K": 12}, "doping_at_that_power_factor_per_cm3": {"300 K": 2e+20, "600 K": 4e+20, "900 K": 6e+20}, "seebeck_coefficient_at_that_power_factor_microvolt_per_K": {"300 K": 163, "600 K": 185, "900 K": 192}, "gap_of_these_bands_eV": 1.85}, "structure": {"cell": {"a": 17.568, "b": 6.834, "c": 10.588, "beta": 93.36}, "sites": [["Ag", "4a", 0, 0.1178, 0], ["Ag", "4a", 0.0683, 0.2998, 0.3547], ["Ag", "4a", 0.2182, 0.3148, 0.0744], ["Ag", "4a", 0.2752, 0.1703, 0.4543], ["Cd", "4a", 0.4275, 0.1697, 0.1657], ["Ge", "4a", 0.138, 0.1799, 0.711], ["Ge", "4a", 0.349, 0.3279, 0.7849], ["S", "4a", 0.046, 0.3245, 0.8143], ["S", "4a", 0.1098, 0.1252, 0.1656], ["S", "4a", 0.1636, 0.3421, 0.5412], ["S", "4a", 0.2445, 0.1722, 0.8571], ["S", "4a", 0.3185, 0.3591, 0.2557], ["S", "4a", 0.3895, 0.1852, 0.6127], ["S", "4a", 0.4398, 0.2917, 0.9379]], "relaxed_in": "r²SCAN", "starting_structure": "a calculated one from the Materials Project"}, "ground_state": {"method": "r²SCAN", "program": "dft", "energy_above_hull_meV_per_atom": 4, "magnetic_order": "none"}, "notes_on_the_results": {"notes": ["The bands are r²SCAN's, corrected by a fit to HSE06's own levels at 34 k-points. Near the edges the fit misses a point that is left out of it by about 3 meV, on average.", "The bands have a gap of 1.85 eV, against a gap of 1.15 eV in r²SCAN with spin–orbit coupling.", "Within 0.3 eV of their top, the valence bands have maxima at a point near k = (0.02, 0.55, 0) (2 valleys, in one spin–orbit branch), at the zone-boundary point k = (0.5, 0.5, 0) (one valley, in one spin–orbit branch, 0.01 eV lower), at Γ (one valley, 0.06 eV lower), at Γ (one valley, 0.10 eV lower) and further off at other points. Here k is in the reciprocal axes of the conventional cell. Valleys with a barrier of under 15 meV between them count as one. Where the coupling parts the spins, a valley that is named for a point may lie beside it. Where two bands cross, the interpolation can make the crossing look like a valley.", "The sums count the calculated bands' states within 1.2 eV of the band edges, with BoltzTraP2's limit on the Fermi function's argument (fd._FD_XMAX) set to 60. For the second set, our script finds the mean squared velocity at each energy in bins of 0.005 meV, on up to eight randomly shifted k-meshes.", "BoltzTraP2 interpolated the bands from 330 k-points that symmetry leaves distinct, and misses further points near the edges by about 2 meV. The crystal's lattice planes lie up to 10.6 Å apart, so each k-point near a band edge was put on a line of 12 across the zone, at right angles to those planes. As a check, the sums were repeated with lines of half as many, and with a Fourier series that is smoother from one line to the next, each time with other random shifts. That changes the given tables of Seebeck coefficients and conductivities by 3% or less, with a coefficient's size taken as at least 86 μV/K and at most 500.", "The undoped values hang on the gap, and the coefficient above all on the assumption that electrons and holes have the same relaxation time. At 900 K they hold only for a perfect crystal, since a real one's defects can outnumber so few carriers. At 300 and 600 K so few carriers cross the gap that they aren't given."]}, "run_times": {"this_property": ["r²SCAN+SOC single point with band energies, 7 runs (28 atoms, 24 k-points): from 47 s (bands at 5 k-points) to 3.0 min (bands at 48 k-points) on 16 vCPUs (AMD EPYC), summing to 11 min.", "Gaussian-process model of a hybrid's correction to the bands, 3 runs: 1 to 2 s each on 4 vCPUs, summing to 5 s.", "HSE06+SOC single point with band energies, 5 runs (28 atoms, 9 k-points, bands at 6 k-points, light settings): 4.8 to 5.8 min each on 32 vCPUs (AMD EPYC), summing to 26 min.", "r²SCAN+SOC single point with band energies, 5 runs (28 atoms, 24 k-points): from 3.3 min (bands at 47 k-points) to 20 min (bands at 48 k-points) on 16 vCPUs (Intel Xeon), summing to 42 min.", "BoltzTraP2, band interpolation and Boltzmann transport, 3 runs (28 atoms, 30 bands): from 20 s (330 irreducible k-points) to 24 s (207 irreducible k-points) on 4 vCPUs (AMD EPYC), summing to 67 s.", "BoltzTraP2, band interpolation and search for valleys (28 atoms, 30 bands, 100 irreducible k-points): 3 s on 4 vCPUs (AMD EPYC).", "Together these used 28 vCPU-hours."]}}